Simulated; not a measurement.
{"formula": "CsNbB2O6", "space_group": "Pmn2_1", "property": "an insulator's gap by GW with its levels iterated, and r²SCAN's screening held", "method": {"name": "evGW₀, starting from the crystal as relaxed in r²SCAN", "program": "VASP 6.6.1; our DFT code", "as_run": ["evGW₀, by VASP on top of our DFT code's G₀W₀, on the structure that r²SCAN relaxed in our DFT code, without spin–orbit coupling or phonons. The levels in G are iterated, while the orbitals and the screening stay r²SCAN's."], "by_quantity": ["band gap, least direct gap: evGW₀"], "in_general": "The quasiparticle levels are put back into the Green's function until they reproduce themselves, while the orbitals and the screening stay r²SCAN's. That suits s and p semiconductors, and fails where r²SCAN's bands are poor. Spin–orbit coupling and phonons are left out. On nine simple solids it missed measured gaps, with phonons' effect removed, by 0.1 eV on average and 0.4 at worst. Our DFT code calculates the first step and VASP the further cycles. Our own scripts extrapolate the first step in plane waves and k-points, add the cycles' change, and interpolate onto denser bands."}, "notes": ["evGW₀, by VASP on top of our DFT code's G₀W₀, on the structure that r²SCAN relaxed in our DFT code, without spin–orbit coupling or phonons. The levels in G are iterated, while the orbitals and the screening stay r²SCAN's."], "structure": {"cell": {"a": 7.579, "b": 3.996, "c": 9.766}, "sites": [["Cs", "2a", 0, 0.0305, 0], ["Nb", "2a", 0, 0.3859, 0.3897], ["B", "4b", 0.1632, 0.5111, 0.678], ["O", "2a", 0, 0.5346, 0.7439], ["O", "2a", 0, 0.937, 0.3889], ["O", "4b", 0.1765, 0.4408, 0.5429], ["O", "4b", 0.191, 0.4346, 0.2551]], "relaxed_in": "r²SCAN", "starting_structure": "a measured one from the Crystallography Open Database"}, "values": {"band_gap_by_evGW₀_in_eV": 6.19, "least_direct_gap_by_evGW₀_in_eV": 6.52}, "notes_on_the_results": {"notes": ["Band gap by evGW₀: 6.19 eV, indirect, from the zone-boundary point k = (0, 0.5, 0) to Γ. The least direct gap is 6.52 eV, at Γ. Here k is in the reciprocal axes of the conventional cell.", "Between the two edge states r²SCAN gives a gap of 3.81 eV, one step of GW from it gives 5.81 and evGW₀ gives 6.19.", "One step keeps only the share Z of the correction, 0.76 at the top and 0.80 at the bottom, and iterating the levels restores part of the rest.", "Convergence: the first step is our DFT code's, extrapolated in its k-mesh and basis, with a remainder that is fitted to higher cutoffs in small cells. What the cycles add to it is VASP's, on 8 k-points with the screening cut off at 100 eV. The numerical error is about ±0.10 eV, its largest part from the first step's extrapolations."], "on_the_method": {"caveats": ["The numerical error is about ±0.10 eV, its largest part from the first step's extrapolations."], "uncertainty_of_the_calculation": {"band gap": "0.1 eV"}}}, "run_times": {"this_calculation": ["Our DFT code, G₀W₀@r²SCAN quasiparticle energies with their ground state, 4 runs (20 atoms): from 14 s (2 k-points, 736 bands, 100 eV screening cutoff) to 94 s (8 k-points, 736 bands, 100 eV screening cutoff) on 4 vCPUs, summing to 4.4 min.", "Our DFT code, G₀W₀@r²SCAN quasiparticle energies with their ground state, 2 runs (20 atoms): 49 s (20 k-points, 736 bands, 100 eV screening cutoff) and 66 s (2 k-points, 2,879 bands, 260 eV screening cutoff) on 16 vCPUs (AMD EPYC).", "Our DFT code, r²SCAN single point with band energies, 2 runs (20 atoms, 36 k-points): 10 s (bands at 2 k-points) and 20 s (bands at 8 k-points) on 4 vCPUs (AMD EPYC)."]}}